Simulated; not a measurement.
{"material": "amorphous Al₂O₃", "defect": "Te in place of Al", "method": "These results are calculated by density functional theory, in the hybrid HSE06 unless a key names another functional. The film is modelled by 6 periodic cells, with no surface, which were chosen from 8 for a low energy and a wide gap. First the learned potential PET-MAD-S 1.6 quenched them from the melt at about 60 K/ps, with springs to keep hot anions from pairing. r²SCAN then aged each by keeping whichever of over 100 local disturbances lowered it, and r²SCAN+rVV10 relaxed it to zero stress. Plain r²SCAN then relaxed its atoms once more. Each site is a random Al atom of a cell. The film only relaxes about the defect, and isn't melted or annealed with it, so an impurity that was there during growth may be bonded otherwise. Our plane-wave PAW DFT code relaxed each charge at fixed volume and spin, first in r²SCAN (500 eV) from distorted starts and from the neighbouring charges' structures, and then in HSE06 (450 eV) from the best of those, at the k-point (¼, ¼, ¼), with Γ too for the band edges. Spin–orbit coupling and zero-point motion are left out. Charged cells have Kumagai and Oba's correction, and vertical levels that of Gake et al., both in our own code, with the film's dielectric constants from perturbation theory in r²SCAN, at Γ in one to three of its cells.", "known_error": "In our tests, mostly on vacancies, H and main-group guests in oxides and nitrides, a site's thermodynamic level in HSE06 moved by 0.05 eV in VASP at the same structures (root mean square), by 0.2 in a cell four times as large, and by 0.2 with 60% more starts, which moved a mean of six sites by 0.1. Most hardly moved, and a few by 1 eV or more. Those starts moved HSE06's vertical levels by 0.4 eV, and formation energies in both HSE06 and r²SCAN by 0.2, apart from two sites in Si₃N₄. Where we compared them, HSE06's gaps of such cells lay from about 1.5 eV under measured ones (SiO₂ and AlN) to about 1 over (Nb₂O₅), so whether a level near an edge is in a real film's gap isn't settled.", "check_against_measurements": "In HSE06, eleven vertical levels in amorphous oxides were 0.9 eV from measured absorption, photoemission and detrapping energies (root mean square), which misses our bar of 0.6, though an absorption also has the attraction that these leave out. The error in a change was 1.2 eV, against 2.1 for predicting none. HSE06's thermodynamic levels in two silicate glasses failed against redox potentials in melts: under 80% of pairs were in order, and changes were worse than predicting none. A melt compensates each charge and these cells don't, and the errors follow the defect's charge, by about 1 eV for each unit.", "definitions": "A level is the Fermi level at which two relaxed charges are equal in energy, whatever barrier lies between them. A vertical level keeps the atoms of its first charge, and has no attraction between electron and hole. Each method's edges are its own highest filled and lowest empty levels of the same cell with nothing added. They can be tail states, and they and the film's own traps can lie on the miscoordinated atoms that a fast quench leaves. U is the level at which a charge gains an electron less that at which it loses one. It is given only at sites where every carrier is on or beside the defect, and the spin on the Te changes in both steps with no bond between anions made or broken, so its mean needn't be the difference of the mean levels. A carrier counts as spread if under about half of it lies in a sphere of 15 atoms' volume. So small a cell can't hold a shallow, hydrogen-like state. A state with no unpaired electron is spin-restricted. Each method has its own state of each charge, which is the lowest that it found, except that one with a spread carrier has to be 0.7 eV lower to count, and one with a carrier trapped elsewhere 0.5 eV. Charges that weren't tried can be lower, as the film itself can trap further carriers. A bond is any contact within 0.45 Å of the covalent radii's sum that no third atom bridges at over 80°. Formation energies have the Fermi level at the method's own valence edge, and exchange atoms with trigonal Te and fcc Al. They leave out what the glass itself gained, where undoing the defect shows a gain. If the Te held all the change, its formal valence would be the charge plus 3. An atom's spin or share is that in its Voronoi cell.", "charges_tried": ["+3", "+2", "+1", "0"], "site": "3 of 6", "place_angstrom": [4.91, 2.13, 0.48], "bonds_of_the_Al_that_was_there_in_r2scan": "O at 1.79, O at 1.81, O at 1.84, O at 1.85, O at 1.99 Å", "the_host_cells_atoms_by_number_of_bonds_in_r2scan": {"Al": {"4": 24, "5": 19, "6": 1}, "O": {"2": 4, "3": 59, "4": 3}}, "structure_before_relaxing_made_from_the_r2scan_host": {"lattice_angstrom": [[10.36, -0.039, 0.271], [-0.034, 10.699, -0.003], [0.277, 0.0, 10.578]], "positions_angstrom": {"Al1": [6.64, 3.49, 2.89], "Al2": [4.87, 0.6, 7.61], "Al3": [2.27, 4.06, 1.76], "Al4": [3.29, 3.56, 9.6], "Al5": [0.26, 8.84, 6.88], "Al6": [3.86, 2.22, 3.16], "Al7": [3.17, 7.87, 3.93], "Al8": [5.97, -0.2, 2.23], "Al9": [10.06, 8.43, 10.14], "Al10": [8.07, 2.17, 9.55], "Al11": [4.71, -0.04, 4.65], "Al12": [8.14, 10.13, 8.16], "Al13": [0.46, 6.26, 5.13], "Al14": [3.46, 5.35, 4.43], "Al15": [5.37, 5.02, 0.51], "Al16": [1.55, 4.8, 7.58], "Al17": [7.13, 4.72, 5.48], "Al18": [10.1, 0.79, 10.67], "Al19": [1.89, 7.46, 0.78], "Al20": [8.29, 7.27, 4.02], "Al21": [7.85, 9.95, 4.78], "Al22": [5.95, 6.98, 3.01], "Al23": [2.87, 0.37, 9.79], "Al24": [0.23, 5.87, 2.11], "Al25": [1.54, 1.74, 7.71], "Al26": [2.73, 7.64, 8.69], "Al27": [7.89, 6.03, 0.9], "Al28": [6.01, 8.45, 6.64], "Al29": [8.56, 1.35, 2.71], "Al30": [9.77, 3.57, 4.16], "Al31": [2.48, 9.98, 6.29], "Al32": [5.62, 10.11, 9.77], "Al33": [0.95, 1.42, 2.79], "Al34": [4.57, 7.96, 0.97], "Al35": [2.71, 10.08, 2.18], "Al36": [9.54, 3.67, 7.27], "Al37": [4.51, 5.61, 7.4], "Al38": [10.14, 9.27, 2.44], "Al39": [4.81, 3.06, 5.75], "Al40": [7.15, 7.49, 9.43], "Al41": [9.93, 0.85, 5.75], "Al42": [10.46, 4.06, 10.46], "Al43": [6.22, 3.58, 8.28], "O44": [9.73, 6.1, 3.99], "O45": [8.01, 3.18, 8.09], "O46": [0.76, 10.31, 5.93], "O47": [9.71, 9.16, 8.56], "O48": [5.12, 10.07, 6.33], "O49": [7.03, 6.0, 4.34], "O50": [5.39, 2.39, 2.24], "O51": [5.5, 8.72, 2.36], "O52": [8.98, 8.91, 3.73], "O53": [2.1, 6.56, 4.51], "O54": [1.24, 0.91, 9.28], "O55": [1.8, 3.81, 10.6], "O56": [6.08, 3.57, 4.6], "O57": [1.96, 5.85, 1.54], "O58": [8.75, 4.0, 5.64], "O59": [3.99, 3.88, 0.65], "O60": [2.33, 10.07, 0.54], "O61": [8.89, 0.64, 4.27], "O62": [9.52, 5.29, 1.0], "O63": [4.83, 7.33, 7.3], "O64": [8.72, 0.54, 9.47], "O65": [9.81, 9.76, 0.74], "O66": [3.24, 9.4, 4.8], "O67": [7.5, 0.5, 1.72], "O68": [6.82, 5.84, 10.0], "O69": [4.52, 6.76, 4.11], "O70": [0.61, 4.18, 2.72], "O71": [6.48, 0.24, 8.48], "O72": [6.27, 4.9, 6.99], "O73": [6.35, -0.06, 4.04], "O74": [3.4, 4.04, 3.31], "O75": [10.36, 2.04, 7.15], "O76": [5.26, 6.37, 12.15], "O77": [8.5, 10.51, 6.46], "O78": [2.94, 0.8, 7.09], "O79": [3.82, 1.87, 9.85], "O80": [7.62, 7.09, 2.31], "O81": [2.41, 2.12, 2.14], "O82": [4.13, 1.72, 4.85], "O83": [1.13, 10.33, 2.92], "O84": [2.72, 6.01, 7.96], "O85": [10.08, 7.45, 6.29], "O86": [6.79, 4.61, 1.56], "O87": [3.88, 4.59, 5.97], "O88": [6.04, 8.53, 10.32], "O89": [5.19, 0.34, 0.63], "O90": [4.09, 0.24, 2.92], "O91": [7.08, 8.35, 5.21], "O92": [0.41, 2.14, 4.32], "O93": [2.04, 8.68, 7.39], "O94": [2.98, 8.29, 2.2], "O95": [10.09, 1.34, 1.84], "O96": [8.33, 3.04, 3.17], "O97": [6.45, 2.78, 9.97], "O98": [4.09, 10.17, 8.88], "O99": [7.21, 8.49, 7.98], "O100": [10.36, 4.52, 8.72], "O101": [8.67, 7.4, 10.3], "O102": [3.35, 7.56, -0.3], "O103": [0.7, 4.76, 6.04], "O104": [5.34, 2.32, 7.24], "O105": [2.33, 3.29, 8.04], "O106": [1.25, 7.65, 9.76], "O107": [4.68, 4.48, 8.83], "O108": [9.48, 2.62, 10.47], "O109": [10.73, 7.66, 2.03], "Te110": [4.91, 2.13, 0.48]}}, "gap_in_hse06_ev": 5.53, "gap_in_r2scan_ev": 4.41, "levels": [{"charges": "+3/+2", "above_valence_edge_in_hse06_ev": 0.76, "below_conduction_edge_in_hse06_ev": 4.77, "above_valence_edge_in_r2scan_ev": -0.23}, {"charges": "+2/+1", "above_valence_edge_in_hse06_ev": 0.43, "below_conduction_edge_in_hse06_ev": 5.1, "above_valence_edge_in_r2scan_ev": -0.39}, {"charges": "+1/0", "above_valence_edge_in_hse06_ev": 3.33, "below_conduction_edge_in_hse06_ev": 2.19, "above_valence_edge_in_r2scan_ev": 2.5}, {"charges": "+3/+1", "above_valence_edge_in_hse06_ev": 0.59, "below_conduction_edge_in_hse06_ev": 4.93, "above_valence_edge_in_r2scan_ev": -0.31}], "vertical_levels": [{"from_charge": "+3", "to_charge": "+2", "above_valence_edge_in_hse06_ev": 2.68, "below_conduction_edge_in_hse06_ev": 2.85}, {"from_charge": "+2", "to_charge": "+3", "above_valence_edge_in_hse06_ev": -0.96, "below_conduction_edge_in_hse06_ev": 6.48, "notes_on_hse06": ["Here it lies within the valence band."]}, {"from_charge": "+2", "to_charge": "+1", "above_valence_edge_in_hse06_ev": 2.25, "below_conduction_edge_in_hse06_ev": 3.27}, {"from_charge": "+1", "to_charge": "0", "above_valence_edge_in_hse06_ev": 5.27, "below_conduction_edge_in_hse06_ev": 0.25}, {"from_charge": "0", "to_charge": "+1", "above_valence_edge_in_hse06_ev": 1.3, "below_conduction_edge_in_hse06_ev": 4.23}], "u_by_charge_in_hse06_ev": {"+2": -0.33, "+1": 2.9}, "states_in_hse06": [{"charge": "+3", "unpaired_electrons": 0, "lowest_of_the_charges_tried_at_fermi_levels": "below 0.59 eV", "formation_energy_in_r2scan_ev": 6.93, "correction_included_in_hse06_ev": 2.58, "bonds_of_the_added_Te": "O at 1.82, O at 1.85, O at 1.87, O at 1.87, O at 1.92 Å", "other_minima": [{"uncorrected_energy_over_this_in_hse06_ev": 0.67, "unpaired_electrons": 2, "carriers": "some trapped elsewhere in the film"}], "unpaired_electrons_tried_in_either_method": [0, 2], "starts": {"HSE06": 2, "r²SCAN": 16}, "largest_force_ev_per_angstrom": 0.036, "relaxed_positions_of_atoms_that_moved_over_0.15_angstrom": {"Al1": [7.09, 4.17, 3.29], "Al4": [3.11, 3.69, 9.43], "Al6": [3.76, 2.26, 3.32], "Al10": [7.95, 1.92, 9.61], "Al15": [5.41, 5.16, 0.61], "Al16": [1.48, 4.71, 7.32], "Al17": [7.25, 4.62, 5.75], "Al22": [5.88, 7.26, 2.86], "Al26": [2.6, 7.51, 8.67], "Al29": [8.55, 1.56, 2.78], "Al30": [10.08, 3.66, 4.49], "Al34": [4.42, 8.08, 0.87], "Al36": [9.37, 3.38, 7.5], "O45": [7.82, 3.01, 8.23], "O49": [7.3, 5.66, 4.36], "O51": [5.45, 8.88, 2.23], "O56": [6.22, 3.51, 4.76], "O58": [8.86, 3.94, 5.92], "O60": [2.6, 10.11, 0.53], "O64": [8.72, 0.37, 9.58], "O67": [7.4, 0.82, 1.74], "O71": [6.58, 0.41, 8.5], "O72": [6.3, 4.95, 7.14], "O75": [10.29, 1.89, 7.18], "O76": [5.2, 6.53, 12.09], "O79": [3.7, 1.95, 9.9], "O85": [10.14, 7.33, 6.35], "O92": [0.54, 2.07, 4.36], "O96": [8.55, 3.23, 3.38], "O97": [6.38, 2.78, 10.11], "O98": [4.18, 10.29, 8.84], "O100": [10.34, 4.44, 8.58], "O103": [0.92, 4.67, 5.65], "O108": [9.45, 2.57, 10.33], "Te110": [4.73, 2.19, 0.63]}}, {"charge": "+2", "unpaired_electrons": 1, "carriers": "on or beside the defect", "formation_energy_in_r2scan_ev": 6.7, "correction_included_in_hse06_ev": 1.27, "bonds_of_the_added_Te": "O at 1.89, O at 1.94, O at 1.98, O at 2.00, O at 2.04 Å", "atoms_with_most_spin": [{"atom": "Te110", "spin": 0.3}, {"atom": "O50", "spin": 0.17, "from_the_added_atom_angstrom": 2.0, "bonds": "Al at 1.84, Al at 1.94, Te at 2.00 Å"}, {"atom": "O89", "spin": 0.15, "from_the_added_atom_angstrom": 1.9, "bonds": "Al at 1.77, Te at 1.94, Al at 1.94 Å"}, {"atom": "O79", "spin": 0.14, "from_the_added_atom_angstrom": 2.0, "bonds": "Al at 1.85, Al at 1.85, Te at 1.98 Å"}], "unpaired_electrons_tried_in_either_method": [1], "starts": {"HSE06": 1, "r²SCAN": 16}, "largest_force_ev_per_angstrom": 0.019, "relaxed_positions_of_atoms_that_moved_over_0.15_angstrom": {"Al1": [6.79, 3.82, 3.1], "Al4": [3.18, 3.63, 9.5], "Al6": [3.83, 2.33, 3.31], "Al8": [6.08, -0.29, 2.3], "Al10": [7.99, 2.01, 9.64], "Al16": [1.5, 4.77, 7.41], "Al23": [2.85, 0.31, 9.6], "Al29": [8.55, 1.48, 2.79], "Al30": [9.9, 3.69, 4.36], "Al32": [5.71, 9.98, 9.62], "Al36": [9.37, 3.52, 7.43], "O45": [7.86, 3.09, 8.24], "O49": [7.04, 5.75, 4.2], "O50": [5.45, 2.58, 2.45], "O56": [6.12, 3.5, 4.76], "O58": [8.77, 4.04, 5.83], "O60": [2.53, 10.31, 0.53], "O64": [8.7, 0.43, 9.58], "O67": [7.43, 0.7, 1.79], "O79": [3.79, 1.9, 9.69], "O89": [5.37, 0.2, 0.56], "O91": [7.1, 8.2, 5.21], "O96": [8.41, 3.17, 3.34], "O97": [6.37, 2.72, 10.13], "O103": [0.87, 4.76, 5.79], "Te110": [4.73, 2.03, 0.67]}}, {"charge": "+1", "unpaired_electrons": 0, "carriers": "on or beside the defect", "lowest_of_the_charges_tried_at_fermi_levels": "above 0.59 eV and below 3.33 eV", "formation_energy_in_r2scan_ev": 6.31, "correction_included_in_hse06_ev": 0.48, "bonds_of_the_added_Te": "O at 1.89, O at 1.96, O at 2.00, O at 2.32, O at 2.49 Å", "unpaired_electrons_tried_in_either_method": [0, 2], "starts": {"HSE06": 1, "r²SCAN": 22}, "largest_force_ev_per_angstrom": 0.033, "relaxed_positions_of_atoms_that_moved_over_0.15_angstrom": {"Al1": [6.72, 3.89, 3.04], "Al2": [4.85, 0.74, 7.76], "Al4": [3.37, 3.36, 9.45], "Al5": [0.03, 8.95, 6.79], "Al8": [5.78, -0.48, 2.34], "Al9": [9.99, 8.29, 10.11], "Al10": [8.33, 2.28, 9.4], "Al11": [4.69, 0.03, 4.78], "Al12": [7.97, 10.04, 8.25], "Al20": [8.54, 7.51, 4.09], "Al22": [6.01, 6.86, 3.07], "Al23": [2.7, 0.21, 9.56], "Al26": [2.75, 7.83, 8.66], "Al27": [8.13, 6.03, 1.12], "Al29": [8.29, 1.36, 2.74], "Al32": [5.23, 9.53, 9.7], "Al35": [2.88, 10.14, 1.91], "Al36": [9.62, 3.84, 7.22], "Al38": [10.23, 9.37, 2.35], "Al40": [7.15, 7.2, 9.28], "Al41": [9.79, 0.93, 5.76], "Al42": [10.61, 4.03, 10.5], "Al43": [6.33, 3.95, 8.33], "O45": [8.09, 3.42, 8.09], "O46": [0.66, 10.44, 5.95], "O47": [9.55, 9.04, 8.57], "O48": [5.24, 10.18, 6.42], "O49": [6.8, 5.48, 4.0], "O50": [5.44, 2.73, 2.42], "O51": [5.59, 8.5, 2.51], "O52": [9.01, 9.16, 3.65], "O54": [1.1, 0.83, 9.08], "O55": [1.97, 3.71, 10.61], "O56": [6.21, 3.28, 4.77], "O59": [4.26, 3.66, 0.43], "O60": [1.93, 10.41, 0.52], "O61": [8.56, 0.84, 4.4], "O62": [9.7, 5.26, 1.06], "O65": [9.63, 9.65, 0.65], "O67": [6.96, 0.74, 1.67], "O68": [6.63, 5.52, 9.52], "O71": [6.2, 0.01, 8.8], "O72": [6.28, 5.06, 6.91], "O73": [6.27, -0.22, 4.06], "O79": [3.88, 1.57, 9.4], "O80": [7.78, 7.08, 2.48], "O83": [1.27, 10.29, 2.9], "O85": [9.88, 7.66, 5.99], "O86": [6.97, 4.67, 1.39], "O88": [6.12, 8.16, 10.29], "O89": [4.59, -0.76, 0.81], "O91": [7.14, 8.21, 5.15], "O93": [1.79, 8.61, 7.25], "O95": [9.86, 1.04, 1.93], "O97": [6.71, 2.78, 10.0], "O98": [3.68, 9.62, 8.82], "O101": [8.63, 7.12, 10.27], "O103": [0.66, 4.96, 6.17], "O104": [5.49, 2.36, 7.33], "O107": [4.57, 4.41, 8.65], "O108": [9.67, 2.55, 10.48], "Te110": [5.26, 1.94, 0.64]}}, {"charge": "0", "unpaired_electrons": 1, "carriers": "on or beside the defect", "lowest_of_the_charges_tried_at_fermi_levels": "above 3.33 eV", "formation_energy_in_r2scan_ev": 8.81, "bonds_of_the_added_Te": "O at 2.00, O at 2.03, O at 2.04, O at 2.40 Å", "atoms_with_most_spin": [{"atom": "Te110", "spin": 0.54}, {"atom": "O97", "spin": 0.12, "from_the_added_atom_angstrom": 2.0, "bonds": "Al at 1.77, Al at 1.79, Te at 2.03 Å"}], "other_minima": [{"uncorrected_energy_over_this_in_hse06_ev": 0.25, "unpaired_electrons": 1}], "unpaired_electrons_tried_in_either_method": [1], "starts": {"HSE06": 2, "r²SCAN": 18}, "largest_force_ev_per_angstrom": 0.036, "relaxed_positions_of_atoms_that_moved_over_0.15_angstrom": {"Al1": [6.67, 3.68, 3.06], "Al2": [4.82, 0.77, 7.81], "Al3": [2.1, 4.0, 1.87], "Al4": [3.46, 3.37, 9.52], "Al6": [3.73, 2.23, 3.26], "Al8": [5.75, -0.53, 2.44], "Al10": [8.35, 2.36, 9.31], "Al11": [4.68, 0.03, 4.83], "Al16": [1.69, 4.89, 7.58], "Al22": [5.94, 6.75, 2.97], "Al23": [2.73, 0.27, 9.61], "Al26": [2.89, 7.87, 8.67], "Al29": [8.33, 1.23, 2.73], "Al30": [9.71, 3.43, 4.09], "Al32": [5.3, 9.68, 9.79], "Al33": [0.87, 1.25, 2.72], "Al35": [2.85, 10.11, 1.95], "Al36": [9.73, 3.82, 7.14], "Al40": [7.27, 7.39, 9.38], "Al42": [10.65, 4.08, 10.42], "Al43": [6.34, 3.75, 8.19], "O44": [9.76, 6.26, 3.96], "O45": [8.17, 3.4, 7.91], "O48": [5.19, 10.22, 6.49], "O50": [5.37, 2.54, 2.62], "O51": [5.47, 8.45, 2.64], "O54": [1.15, 0.89, 9.1], "O55": [1.99, 3.72, 10.6], "O56": [6.15, 3.63, 4.76], "O58": [8.86, 4.12, 5.54], "O59": [4.3, 3.6, 0.52], "O60": [1.96, 10.53, 0.58], "O61": [8.72, 0.66, 4.33], "O67": [7.07, 0.47, 1.78], "O68": [6.96, 5.72, 9.94], "O71": [6.23, 0.11, 8.82], "O72": [6.33, 5.12, 7.02], "O73": [6.27, -0.19, 4.14], "O79": [3.9, 1.6, 9.32], "O88": [6.16, 8.28, 10.35], "O89": [4.57, -0.77, 0.91], "O92": [0.34, 2.04, 4.23], "O93": [1.93, 8.63, 7.29], "O95": [9.87, 1.2, 1.86], "O97": [6.71, 2.91, 9.71], "O98": [3.75, 9.69, 8.9], "O100": [10.51, 4.58, 8.71], "O101": [8.79, 7.28, 10.22], "O104": [5.47, 2.41, 7.25], "O106": [1.37, 7.8, 9.74], "O108": [9.69, 2.63, 10.39], "Te110": [5.53, 1.98, 0.7]}}]}